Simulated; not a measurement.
{"formula": "UCl2F2", "space_group": "C2/m", "property": "orbital make-up of the electronic states", "method": {"name": "r²SCAN+rVV10, with Löwdin's projections of the states", "program": "our DFT code", "known_error": "In our tests on 61 crystals, our DFT code and VASP agreed within 0.05 eV on a centre and 1 point on a share nine times in ten, but another choice of orbitals often changes a share by 10 to 60% of itself, and typically moves a centre by 0.1 eV, or by 0.3 for an early metal's d and 0.7 for a metal's p."}, "notes": ["Our DFT code projects the states on free atoms' orbitals, made orthogonal by Löwdin's method, and our own script averages over energy, so counts and shares are approximate.", "A shell's centre is the mean energy of the middle 80% of its filled states, over all its element's atoms, and its marks are the means around their 10% and 90% points. Its count includes its share of the bonds, so a formally empty shell has one too.", "What a shell has below the lowest energy that is counted, as in the 2s bands of N, O and F, is left out, so its count can be short.", "Energies are from the valence-band top, and states are counted down to −12 eV. A shell may have gaps between its marks, so its centre is a mean and needn't be a level. Weight in a distant band can pull a mark far out, and the centre too.", "In reality the 5f states of U are much changed by spin–orbit coupling and by correlation, which are left out, so their figures are only a rough guide.", "The shares of the highest filled and the lowest empty state are means over any states that are degenerate with them. Those within 0.3 eV can differ, since a flatter band nearby can outweigh that state.", "The rest of the states lies in shells that aren't named, such as most elements' outer s, or in no orbital, as between the atoms. Most metals' empty p shells aren't projected on, so their neighbours' counts and shares take in part of that weight.", "The d shell of U is wide enough to take in part of the neighbours' states, so its weight in the filled states can be too high.", "The remaining notes are on the crystal's structure and ground state.", "A partly filled 5f shell has several states in r²SCAN, and a calculation can end in one that is up to 0.1 eV per atom above the lowest, with another gap and another ranking of the magnetic orders. In our tests against measurement, r²SCAN bound uranium's fluorides and chlorides too strongly, by 0.06 to 0.24 eV per atom, and most at its highest valences.", "The ground state's moments on uranium are the spins alone, without the orbital moments that spin–orbit coupling brings. The real moments on uranium, and their order, may be quite different, or they may vanish.", "r²SCAN puts the filled 5f levels of uranium too high and the empty ones too low, so the real gap may be much wider than r²SCAN's, as it was by 1.5 to 2 eV in our tests of three dioxides.", "With spin–orbit coupling a gap in r²SCAN+rVV10 is usually too narrow, so it needn't be nearer the real one than the gap without.", "r²SCAN+rVV10 can choose the wrong magnetic order, or give one to a crystal that really has none."], "caution": "The crystal's structure or ground state is in some doubt; see the notes after the results.", "values": {"filled_shells": {"U 6d": {"electrons_per_atom": 1.3, "centre_eV": -4.96, "lower_mark_eV": -6.6, "upper_mark_eV": -3.0}, "U 5f": {"electrons_per_atom": 2.7, "centre_eV": -1.14, "lower_mark_eV": -5.1, "upper_mark_eV": -0.1}, "Cl 3p": {"electrons_per_atom": 5.3, "centre_eV": -3.21, "lower_mark_eV": -4.5, "upper_mark_eV": -2.4}, "F 2p": {"electrons_per_atom": 5.3, "centre_eV": -5.57, "lower_mark_eV": -6.6, "upper_mark_eV": -4.5}}, "shares_within_0.3_eV_of_the_valence_band_top_percent": {"U 5f": 93, "Cl 3p": 5, "F 2p": 1, "U 6d": 1, "the rest": 1}, "shares_within_0.3_eV_of_the_conduction_band_bottom_percent": {"U 5f": 90, "F 2p": 5, "Cl 3p": 3, "U 6d": 1, "the rest": 1}, "shares_of_the_highest_filled_state_percent": {"U 5f": 89, "Cl 3p": 9, "F 2p": 1, "the rest": 1}, "shares_of_the_lowest_empty_state_percent": {"U 5f": 93, "F 2p": 3, "U 6d": 2, "Cl 3p": 1, "the rest": 1}, "other_spins_edge_below_the_valence_band_top_eV": 2.19, "other_spins_edge_above_the_conduction_band_bottom_eV": 0.61, "top_and_bottom_have_opposite_spins": false}, "structure": {"cell": {"a": 9.52, "b": 8.418, "c": 5.537, "beta": 99.14}, "sites": [["U", "4i", 0.1949, 0, 0.4403], ["Cl", "8j", 0.1204, 0.299, 0.2738], ["F", "4i", 0.0593, 0, 0.7245], ["F", "4i", 0.3135, 0, 0.1712]], "relaxed_in": "r²SCAN+rVV10", "starting_structure": "a calculated one, made by putting other elements into a structure from the Materials Project or the Crystallography Open Database and relaxing it with the learned potential PET-OMat"}, "ground_state": {"method": "r²SCAN+rVV10", "program": "our DFT code", "energy_above_hull_meV_per_atom": 66, "magnetic_order": "ferromagnetic", "kind_of_order_is_decided_in_this_method": false}, "notes_on_the_results": {"notes": ["The remaining notes are on the crystal's structure and ground state.", "The magnetic order is undecided, since the lowest states are too close to rank with confidence.", "The gap depends on the order: in r²SCAN+rVV10 and on the same k-points, another state, with opposed spins and no net moment, has a gap that is 0.06 eV wider.", "A distortion to a lower symmetry strains the crystal by up to 0.3% and shifts atoms by up to 0.04 Å, which is averaged out in the structure that is given."]}, "run_times": {"this_property": ["Our DFT code, r²SCAN+rVV10 single point with density of states (20 atoms, 60 k-points, 450-point k-mesh for the density of states, spin-polarised): 14 min on 16 vCPUs (Intel Xeon)."]}}